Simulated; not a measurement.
{"formula": "CuAl0.367Sc0.633O2", "space_group": "P6_3/mmc", "property": "random alloy", "of": {"alloy": "CuAl1-xScxO2", "x": 0.633}, "method": {"name": "r²SCAN on a special quasirandom cell of 120 atoms, at 0 K and without the entropy of mixing; the gap is HSE06's without spin–orbit coupling, self-consistent on one k-point, plus what a dense mesh adds in the end members, and with degenerate band edges averaged", "program": "The DFT code, and icet 4.0 for the arrangement", "known_error": "In our tests on 80 compounds of Cu or Ag, HSE06 missed the measured gap by 0.35 eV on average, and was usually too narrow; in 15 alloys, mostly of tetrahedral semiconductors, its bowing was 0.2 eV off on average."}, "notes": ["The distances are means over each shared site's 6 nearest atoms.", "The formation energy is relative to fcc Cu, hcp Sc (ferromagnetic in r²SCAN, unlike the real metal; the moments lower that metal by about 40 meV per Sc atom), fcc Al and O₂ molecules.", "r²SCAN binds monovalent Cu in oxides too weakly against divalent Cu and the metal, by about 0.1 eV for each Cu atom in our test against measurement. So it makes Cu₂O unstable against CuO and Cu, though the real one is stable.", "Coordinates of k are in the reciprocal axes of the conventional cell."], "values": {"band_gap_eV": 3.58, "band_gap_with_spin_orbit_eV": 3.57, "gap_type": "indirect", "valence_top_at": "H", "conduction_bottom_at": "near k = (0.47, 0, 0)", "least_direct_gap_eV": 3.8, "gaps_to_the_conduction_edge_at_other_points_eV": {"Γ": 3.66}, "bowing_at_this_x_eV": 0.71, "end_members_gaps_in_this_structure_eV": {"CuAlO2": 3.5, "CuScO2": 3.69}, "mixing_energy_meV_per_atom": 39.9, "interaction_parameter_eV_per_shared_site": 0.688, "formation_energy_eV_per_atom": -2.44, "density_g_per_cm3": 4.77, "volume_Å3_per_atom": 11.65, "volume_above_vegards_law_percent": 0.1, "mean_nearest_neighbour_distances_Å": {"Al–O": 1.94, "Sc–O": 2.1}}, "structure": {"cell": {"a": 3.084, "c": 11.316}, "sites": [["Cu", "2c", "1/3", "2/3", 0.25], [{"Al": 0.367, "Sc": 0.633}, "2a", 0, 0, 0], ["O", "4f", "1/3", "2/3", 0.0882]], "relaxed_in": "r²SCAN", "starting_structure": "one between the relaxed CuAlO2 and CuScO2, both begun in the structure of CuAlO2, which is a measured one from the Crystallography Open Database"}, "ground_state": {"method": "r²SCAN", "program": "dft", "energy_above_hull_meV_per_atom": 48}, "notes_on_the_results": {"notes": ["The bowing is of the gap from H to near k = (0.47, 0, 0), which is 3.84 eV in CuAlO2 and 3.69 in CuScO2.", "Among measured and predicted phases the hull is of Sc2O3 (Ia-3), CuAlO2 (P6_3/mmc), CuO (C2/c) and Cu, and lies 8 meV per atom below the end members in this structure, from which the mixing energy is taken.", "The structure is the supercell's average, in CuAlO2's symmetry, and the atoms lie up to 0.22 Å from its sites. A learned potential took the relaxation's first steps, and DFT finished it."]}, "run_times": {"this_property": ["r²SCAN single point, 2 runs (8 atoms): 4 s (128 k-points, spin-polarised) and 8 s (676 k-points) on 4 vCPUs.", "r²SCAN relaxation (8 atoms, 128 k-points, 6 steps): 10 s on 4 vCPUs (Intel Xeon Platinum 8488C).", "r²SCAN single point with band energies, 2 runs (8 atoms, 128 k-points): 5 s (bands at 91 k-points) and 6 s (bands at 29 k-points) on 4 vCPUs.", "The learned potential PET-MAD, first guess at the structure, which DFT may not use (8 atoms): 8 s on 4 vCPUs (AMD EPYC).", "r²SCAN single point, 5 runs (8 atoms): from 4 s (120 k-points) to 10 s (576 k-points) on 4 vCPUs (AMD EPYC), summing to 32 s.", "r²SCAN relaxation, 3 runs (8 atoms): from 7 s (72 k-points, 2 steps) to 8 s (72 k-points, 6 steps) on 4 vCPUs (AMD EPYC), summing to 23 s.", "r²SCAN relaxation (120 atoms, 2×2×2 k-mesh, 4 steps): 78 s on 16 vCPUs (AMD EPYC).", "r²SCAN single point with band energies, 4 runs (8 atoms): from 3 s (15 k-points, bands at 4 k-points) to 11 s (98 k-points, bands at 79 k-points) on 4 vCPUs (AMD EPYC), summing to 28 s.", "r²SCAN single point with band energies (120 atoms, 1 k-point, bands at 17 k-points): 2.7 min on 16 vCPUs (AMD EPYC).", "The learned potential PET-MAD, relaxations of the shaken end members, with the choice of their supercell (120 atoms): 66 s on 4 vCPUs (AMD EPYC).", "HSE06 single point with band energies, 4 runs (8 atoms, bands at 4 k-points): from 11 s (128 k-points) to 14 s (98 k-points) on 16 vCPUs (AMD EPYC), summing to 49 s.", "icet and the learned potential PET-MAD, search for a special quasirandom structure, and its relaxation to start DFT from (120 atoms): 69 s on 4 vCPUs (AMD EPYC).", "r²SCAN+SOC single point with band energies, 2 runs (8 atoms, 15 k-points, bands at 4 k-points): 4 to 9 s each on 4 vCPUs (AMD EPYC).", "HSE06 single point with unfolded bands (120 atoms, 1 k-point, bands at 4 k-points): 48 min on 16 vCPUs (AMD EPYC).", "Together these used 14 vCPU-hours.", "Its runs, timed or not, include those on its pure end members."]}}